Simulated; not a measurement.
{"formula": "B3AsO6", "space_group": "C2", "property": "infrared spectrum", "method": {"name": "r²SCAN, from the harmonic vibrations at Γ and the Born charges", "program": "dft", "known_error": "In our tests of r²SCAN on 200 measured infrared and Raman lines of 41 crystals, half of the frequencies were within 1.6% and nine in ten within 7%, soft ones worst, but no intensity was compared with a measurement."}, "notes": ["By symmetry, the optical modes are 13A + 14B, seen in both Raman and infrared spectra.", "Only a few kinds of bond are examined in naming a mode's motion, so it may also stretch others.", "The lines are at their harmonic, transverse frequencies. Stability away from Γ wasn't calculated. Intensities are areas, averaged over directions and for a mole of the formula as it's written. A relative one has the largest as 100. Brackets give the direction of the field that is absorbed. Only the main shares of the kinetic energy are given.", "The remaining notes are on the crystal's structure and ground state.", "The gap in r²SCAN is typically 20 to 30% too narrow, by our tests."], "values": {"infrared_active_lines": 27, "strongest_line_cm-1": 1396, "its_intensity_km_per_mol": 2694, "total_intensity_km_per_mol": 10797, "highest_polar_longitudinal_frequency_cm-1": 1542, "lines": [{"frequency_cm-1": 102, "symmetry": "B (⊥ b)", "relative_intensity": 23, "raman_active": true, "kinetic_energy": "As 55%, O 36%"}, {"frequency_cm-1": 126, "symmetry": "B (⊥ b)", "relative_intensity": 0, "raman_active": true, "kinetic_energy": "O 92%"}, {"frequency_cm-1": 208, "symmetry": "A (∥ b)", "relative_intensity": 0, "raman_active": true, "kinetic_energy": "O 81%"}, {"frequency_cm-1": 223, "symmetry": "B (⊥ b)", "relative_intensity": 3, "raman_active": true, "kinetic_energy": "O 60%, As 33%"}, {"frequency_cm-1": 234, "symmetry": "B (⊥ b)", "relative_intensity": 0, "raman_active": true, "kinetic_energy": "O 87%"}, {"frequency_cm-1": 280, "symmetry": "A (∥ b)", "relative_intensity": 0, "raman_active": true, "kinetic_energy": "O 87%"}, {"frequency_cm-1": 310, "symmetry": "A (∥ b)", "relative_intensity": 1, "raman_active": true, "kinetic_energy": "O 60%, As 30%"}, {"frequency_cm-1": 332, "symmetry": "B (⊥ b)", "relative_intensity": 0, "raman_active": true, "kinetic_energy": "O 79%, B 15%"}, {"frequency_cm-1": 389, "symmetry": "A (∥ b)", "relative_intensity": 0, "raman_active": true, "kinetic_energy": "O 97%"}, {"frequency_cm-1": 415, "symmetry": "A (∥ b)", "relative_intensity": 1, "raman_active": true, "kinetic_energy": "O 68%, B 21%"}, {"frequency_cm-1": 504, "symmetry": "B (⊥ b)", "relative_intensity": 11, "raman_active": true, "kinetic_energy": "O 78%, As 16%"}, {"frequency_cm-1": 614, "symmetry": "A (∥ b)", "relative_intensity": 6, "raman_active": true, "kinetic_energy": "O 84%"}, {"frequency_cm-1": 633, "symmetry": "B (⊥ b)", "relative_intensity": 1, "raman_active": true, "kinetic_energy": "B 77%, O 22%"}, {"frequency_cm-1": 636, "symmetry": "A (∥ b)", "relative_intensity": 2, "raman_active": true, "kinetic_energy": "B 71%, O 29%"}, {"frequency_cm-1": 670, "symmetry": "B (⊥ b)", "relative_intensity": 12, "raman_active": true, "kinetic_energy": "O 86%"}, {"frequency_cm-1": 708, "symmetry": "A (∥ b)", "relative_intensity": 0, "raman_active": true, "kinetic_energy": "O 81%, B 16%"}, {"frequency_cm-1": 722, "symmetry": "B (⊥ b)", "relative_intensity": 29, "raman_active": true, "kinetic_energy": "O 54%, B 44%"}, {"frequency_cm-1": 734, "symmetry": "A (∥ b)", "relative_intensity": 14, "raman_active": true, "kinetic_energy": "O 72%, B 26%"}, {"frequency_cm-1": 814, "symmetry": "B (⊥ b)", "relative_intensity": 39, "raman_active": true, "kinetic_energy": "B 53%, O 46%", "motion": "stretches B–O"}, {"frequency_cm-1": 944, "symmetry": "A (∥ b)", "relative_intensity": 19, "raman_active": true, "kinetic_energy": "B 54%, O 46%", "motion": "stretches B–O"}, {"frequency_cm-1": 955, "symmetry": "B (⊥ b)", "relative_intensity": 11, "raman_active": true, "kinetic_energy": "O 62%, B 37%", "motion": "stretches B–O"}, {"frequency_cm-1": 1088, "symmetry": "A (∥ b)", "relative_intensity": 6, "raman_active": true, "kinetic_energy": "O 87%", "motion": "stretches B–O"}, {"frequency_cm-1": 1125, "symmetry": "B (⊥ b)", "relative_intensity": 15, "raman_active": true, "kinetic_energy": "B 54%, O 46%", "motion": "stretches B–O"}, {"frequency_cm-1": 1209, "symmetry": "B (⊥ b)", "relative_intensity": 61, "raman_active": true, "kinetic_energy": "B 71%, O 29%", "motion": "stretches B–O"}, {"frequency_cm-1": 1231, "symmetry": "A (∥ b)", "relative_intensity": 43, "raman_active": true, "kinetic_energy": "B 72%, O 28%", "motion": "stretches B–O"}, {"frequency_cm-1": 1396, "symmetry": "B (⊥ b)", "relative_intensity": 100, "raman_active": true, "kinetic_energy": "B 71%, O 29%", "motion": "stretches B–O"}, {"frequency_cm-1": 1486, "symmetry": "A (∥ b)", "relative_intensity": 2, "raman_active": true, "kinetic_energy": "B 67%, O 33%", "motion": "stretches B–O"}]}, "structure": {"cell": {"a": 6.969, "b": 5.096, "c": 6.286, "beta": 105.82}, "sites": [["B", "2a", 0, 0, 0], ["B", "4c", 0.2457, 0.8395, 0.797], ["As", "2b", 0, 0.2132, 0.5], ["O", "4c", 0.0913, 0.1767, 0.1933], ["O", "4c", 0.1522, 0.8361, 0.9561], ["O", "4c", 0.1929, 0.9848, 0.6058]], "relaxed_in": "r²SCAN", "starting_structure": "a calculated one from the Alexandria database"}, "ground_state": {"method": "r²SCAN", "program": "dft", "energy_above_hull_meV_per_atom": 8, "magnetic_order": "none"}, "notes_on_the_results": {"notes": ["The Born charges, as means over directions and each element's atoms, are 2.47 for B, 3.51 for As and −1.82 for O. A line's dipole needn't follow from the mean Born charges, since their principal values run from 0.94 to 3.20 for B, from 2.68 to 4.56 for As and from −3.24 to −0.64 for O."]}, "run_times": {"this_property": ["r²SCAN DFPT Γ-point phonons, permittivity and Born charges with their ground state (10 atoms, 96 k-points, further k-points of its own for the field's response): 18 s on 16 vCPUs (AMD EPYC)."]}}